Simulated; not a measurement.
{"formula": "Cu5AuZnGa2", "space_group": "Cmc2_1", "property": "electric field gradients and quadrupole couplings", "method": {"name": "r²SCAN", "program": "dft", "known_error": "These runs use's own PAW data, which differ from the ground state's."}, "notes": ["The gradients are for atoms at rest. Vzz is the tensor's principal value of largest size. A coupling is the size of eQVzz/h, for the isotope's tabulated quadrupole moment Q (Stone, IAEA, INDC(NDS)-0833, 2021). A site's number counts its element's sites in the structure's order.", "Spin–orbit coupling is left out, which can move the gradients at and beside Au. In our tests it moved some heavy elements' by next to nothing, and Bi's in Bi₂Se₃ by over half."], "caution": "Some of these results are doubtful; see the notes after them.", "structure": {"cell": {"a": 3.745, "b": 12.867, "c": 10.184}, "sites": [["Cu", "4a", 0, 0.0047, 0], ["Cu", "4a", 0, 0.2008, 0.0614], ["Cu", "4a", 0, 0.3895, 0.1183], ["Cu", "4a", 0, 0.4127, 0.8752], ["Cu", "4a", 0, 0.4135, 0.6297], ["Au", "4a", 0, 0.3721, 0.3734], ["Zn", "4a", 0, 0.241, 0.7424], ["Ga", "4a", 0, -0.0005, 0.7469], ["Ga", "4a", 0, 0.1888, 0.474]], "relaxed_in": "r²SCAN", "starting_structure": "a calculated one from the Alexandria database"}, "values": {"sites": {"Cu1": {"Vzz_1e21_V_per_m2": 1.85, "asymmetry": 0.87, "isotope": "63Cu", "quadrupole_coupling_size_MHz": 9.82, "highest_NQR_line_MHz": 5.49}, "Cu2": {"Vzz_1e21_V_per_m2": -2.92, "asymmetry": 0.28, "isotope": "63Cu", "quadrupole_coupling_size_MHz": 15.5, "highest_NQR_line_MHz": 7.86}, "Cu3": {"Vzz_1e21_V_per_m2": 2.92, "asymmetry": 0.87, "isotope": "63Cu", "quadrupole_coupling_size_MHz": 15.5, "highest_NQR_line_MHz": 8.7}, "Cu4": {"Vzz_1e21_V_per_m2": -3.57, "asymmetry": 0.26, "isotope": "63Cu", "quadrupole_coupling_size_MHz": 19.0, "highest_NQR_line_MHz": 9.59}, "Cu5": {"Vzz_1e21_V_per_m2": -2.18, "asymmetry": 0.41, "isotope": "63Cu", "quadrupole_coupling_size_MHz": 11.6, "highest_NQR_line_MHz": 5.95}, "Au": {"Vzz_1e21_V_per_m2": -11.8, "asymmetry": 0.95, "Vzz_axis": "towards a neighbouring Cu", "isotope": "197Au", "quadrupole_coupling_size_MHz": 157, "highest_NQR_line_MHz": 89.4}, "Zn": {"Vzz_1e21_V_per_m2": -2.87, "asymmetry": 0.39, "isotope": "67Zn", "quadrupole_coupling_size_MHz": 8.47, "highest_NQR_line_MHz": 2.47}, "Ga1": {"Vzz_1e21_V_per_m2": 7.19, "asymmetry": 0.4, "isotope": "69Ga", "quadrupole_coupling_size_MHz": 29.7, "highest_NQR_line_MHz": 15.3}, "Ga2": {"Vzz_1e21_V_per_m2": 6.69, "asymmetry": 0.17, "isotope": "69Ga", "quadrupole_coupling_size_MHz": 27.7, "highest_NQR_line_MHz": 13.9}}}, "ground_state": {"method": "r²SCAN", "program": "dft", "energy_above_hull_meV_per_atom": 82, "magnetic_order": "none"}, "notes_on_the_results": {"notes": ["By Löwdin's projections in the DFT code, Au's d orbitals hold 9.68 electrons, and dxy + dx²−y² − (dxz + dyz)/2 − dz² is −0.02, with z along the axis of Vzz. These counts move charge from anions to cations, so they compare only between sites with like neighbours, and to about 0.03 electron. A positive imbalance makes Vzz more positive, but uneven p orbitals, which aren't counted, often outweigh it.", "The gradient at Au is less sure than the known error says. Those of linear gold(I) were 11 to 38% too small, and those of square-planar gold(III) up to 1.9 mm/s off, most of all where the measured one is near zero.", "At Cu1, Cu2, Cu3, Cu4, Cu5, Zn, Ga1 and Ga2, a coarser mesh of k-points may change the gradient by up to a quarter, or by 0.04 × 10²¹ V/m² where it is small.", "Where the asymmetry is near 1, Vzz's sign and axis say little."]}, "run_times": {"this_property": ["r²SCAN single point with electric field gradients (18 atoms, 800 k-points): 4.7 min on 4 vCPUs (Intel Xeon).", "r²SCAN single point with electric field gradients on a coarser k-mesh as a check (18 atoms, 432 k-points): 1.9 min on 4 vCPUs (Intel Xeon).", "r²SCAN single point (18 atoms, 432 k-points): 1.8 min on 16 vCPUs (Intel Xeon).", "Together these used 54 vCPU-minutes."]}}